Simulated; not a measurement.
{"formula": "KCdBe2F8", "space_group": "C2/m", "property": "electric field gradients and quadrupole couplings", "method": {"name": "r²SCAN", "program": "dft", "known_error": "In our tests on 74 crystals, none a known magnet or with a U, 83 quadrupole couplings lay typically 10% from the measured ones, but small ones can be far off, and in four salts with nearly degenerate d orbitals Fe's Mössbauer splittings were mostly 1.6 to 3 times too large."}, "notes": ["The gradients are for atoms at rest. Vzz is the tensor's principal value of largest size. A coupling is the size of eQVzz/h, for the isotope's tabulated quadrupole moment Q (Stone, IAEA, INDC(NDS)-0833, 2021). A site's number counts its element's sites in the structure's order.", "The gradients are those of the magnetic state, whose order, uneven filling of the orbitals or slight distortion can give a site a gradient or an asymmetry that the structure's symmetry forbids. Where it makes a site's atoms differ, the largest is given. An NQR line leaves out the hyperfine field of that order, which would split it.", "The remaining notes are on the crystal's structure and ground state.", "Where the moments lie on non-metals, the gap in r²SCAN can be far narrower than a hybrid functional's.", "r²SCAN can choose the wrong magnetic order, or give one to a crystal that really has none."], "caution": "The crystal's structure or ground state is in some doubt; see the notes after the results.", "structure": {"cell": {"a": 8.558, "b": 5.763, "c": 7.616, "beta": 127.55}, "sites": [["K", "2a", 0, 0, 0], ["Cd", "2c", 0, 0, 0.5], ["Be", "4i", 0.4604, 0, 0.6955], ["F", "4i", 0.2549, 0, 0.4714], ["F", "4i", 0.3838, 0, 0.8447], ["F", "8j", 0.0807, 0.2811, 0.7452]], "relaxed_in": "r²SCAN", "starting_structure": "a calculated one from the Alexandria database"}, "values": {"sites": {"K": {"Vzz_1e21_V_per_m2": -0.68, "asymmetry": 0.07, "Vzz_axis": "towards a neighbouring F", "isotope": "39K", "quadrupole_coupling_size_MHz": 0.995, "highest_NQR_line_MHz": 0.498}, "Cd": {"Vzz_1e21_V_per_m2": 8.29, "asymmetry": 0.14}, "Be": {"Vzz_1e21_V_per_m2": 0.38, "asymmetry": 0.09, "isotope": "9Be", "quadrupole_coupling_size_MHz": 0.488, "highest_NQR_line_MHz": 0.244}, "F1": {"Vzz_1e21_V_per_m2": -7.2, "asymmetry": 0.28}, "F2": {"Vzz_1e21_V_per_m2": 21.8, "asymmetry": 0.37}, "F3": {"Vzz_1e21_V_per_m2": 6.88, "asymmetry": 0.49}}}, "ground_state": {"method": "r²SCAN", "program": "dft", "energy_above_hull_meV_per_atom": 50, "magnetic_order": "ferromagnetic", "kind_of_order_is_decided_in_this_method": false}, "notes_on_the_results": {"notes": ["The remaining notes are on the crystal's structure and ground state.", "The crystal's relaxation moved far from the starting structure.", "The magnetic order is undecided, since the lowest states are too close to rank with confidence.", "The gap depends on the order: in r²SCAN and on the same k-points, another state, with opposed spins and no net moment, has a gap that is 0.06 eV wider."]}, "run_times": {"this_property": ["r²SCAN single point with electric field gradients (12 atoms, 288 k-points, spin-polarised): 11 s on 16 vCPUs (Intel Xeon)."]}}